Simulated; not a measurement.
{"formula": "GaOsO4", "space_group": "I4_1md", "property": "Mössbauer parameters", "of": {"nucleus": "189Os"}, "method": {"name": "r²SCAN", "program": "dft", "known_error": "These runs use the DFT code's usual PAW data, as the ground state did."}, "notes": ["The parameters are for atoms at rest. Velocities are for the γ ray of 36.2 keV. The coupling is eQVzz, for the ground level's tabulated quadrupole moment Q of +860 mb (Stone, IAEA, INDC(NDS)-0833, 2021).", "The hyperfine field rests on the calculated magnetic order, leaves out its orbital and dipolar parts, which can be as large, and isn't given as a value. It has hardly been tested at this nucleus, and may be several times off.", "The isomer shift is against a source of ¹⁸⁹Ir, from the density at the nucleus by a straight line that is fitted to the measured shifts of 5 sites. So few sites, none of them in an alloy, make the known error itself unsure, and three of them are complex ions, which we calculated in salts of our own choice. We haven't compared this nucleus's calculated couplings with measured ones.", "Spin–orbit coupling is left out, which can move the gradients at and beside Os. In our tests it moved some heavy elements' by next to nothing, and Bi's in Bi₂Se₃ by over half.", "The gradients are those of the magnetic state, whose order, uneven filling of the orbitals or slight distortion can give a site a gradient or an asymmetry that the structure's symmetry forbids.", "The gradient at Os depends on how its open d shell is filled, which spin–orbit coupling, left out here, can change. In our tests on four salts of Fe with nearly degenerate d orbitals, the splittings were mostly 1.6 to 3 times too large.", "The remaining notes are on the crystal's structure and ground state.", "The ground state's two gaps alone don't show whether spin–orbit coupling has inverted the bands.", "Without a U, r²SCAN can turn an insulating oxide or halide with moments into a metal.", "The magnetic orders were compared without spin–orbit coupling, which is strong on Os, and can change which is lowest.", "r²SCAN can give a metal moments that are too large, or that the real one lacks, and can choose the wrong order."], "values": {"sites": {"Os": {"isomer_shift_mm_per_s": -0.08, "quadrupole_coupling_mm_per_s": -7.09, "Vzz_1e21_V_per_m2": -9.96, "asymmetry": 0.8, "Vzz_axis": "along c", "contact_hyperfine_field_T": null}}}, "structure": {"cell": {"a": 6.422, "c": 6.061}, "sites": [["Ga", "4a", 0, 0, 0], ["Os", "4a", 0, 0, 0.4896], ["O", "8b", 0, 0.1968, 0.2493], ["O", "8b", 0, 0.1942, 0.7397]], "relaxed_in": "r²SCAN", "starting_structure": "a calculated one, made by putting other elements into a structure from the Materials Project or the Crystallography Open Database and relaxing it with the learned potential PET-OMat"}, "ground_state": {"method": "r²SCAN", "program": "dft", "energy_above_hull_meV_per_atom": 4, "magnetic_order": "antiferromagnetic"}, "notes_on_the_results": {"notes": ["At Os the calculation gives a contact hyperfine field of size 100.1 T.", "By Löwdin's projections in the DFT code, Os's d orbitals hold 5.69 electrons, and dxy + dx²−y² − (dxz + dyz)/2 − dz² is +0.08, with z along the axis of Vzz. These counts move charge from anions to cations, so they compare only between sites with like neighbours, and to about 0.03 electron. A positive imbalance makes Vzz more positive, but uneven p orbitals, which aren't counted, often outweigh it."]}, "run_times": {"this_property": ["r²SCAN single point with electric field gradients (12 atoms, 1,536 k-points, spin-polarised): 1.9 min on 4 vCPUs (Intel Xeon).", "r²SCAN single point with electric field gradients on a coarser k-mesh as a check (12 atoms, 9×9×9 k-mesh, spin-polarised): 2.0 min on 4 vCPUs (Intel Xeon).", "r²SCAN single point (12 atoms, 9×9×9 k-mesh, spin-polarised): 70 s on 16 vCPUs (Intel Xeon).", "Together these used 34 vCPU-minutes."]}}